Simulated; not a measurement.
{"formula": "Ba6PtAu2In", "space_group": "R3", "property": "Mössbauer parameters", "of": {"nucleus": "197Au"}, "method": {"name": "r²SCAN", "program": "dft", "known_error": "Those of linear gold(I) were 11 to 38% too small, and those of square-planar gold(III) up to 1.9 mm/s off, most of all where the measured one is near zero."}, "notes": ["Spin–orbit coupling is left out, which can move the gradients at and beside Pt, Au and In. In our tests it moved some heavy elements' by next to nothing, and Bi's in Bi₂Se₃ by over half.", "The line was fitted to shifts from −1.47 to +2.45 mm/s, so one outside that range may be further off."], "structure": {"cell": {"a": 8.285, "c": 22.75}, "sites": [["Ba", "9b", 0.0016, 0.322, 0], ["Ba", "9b", 0.0154, 0.6321, 0.5062], ["Pt", "3a", 0, 0, 0.9246], ["Au", "3a", 0, 0, 0.257], ["Au", "3a", 0, 0, 0.7428], ["In", "3a", 0, 0, 0.4332]], "relaxed_in": "r²SCAN", "starting_structure": "a calculated one from the Alexandria database"}, "values": {"sites": {"Au1": {"isomer_shift_mm_per_s": null, "quadrupole_splitting_mm_per_s": -0.67, "Vzz_1e21_V_per_m2": -6.32, "asymmetry": 0, "Vzz_axis": "along c"}, "Au2": {"isomer_shift_mm_per_s": null, "quadrupole_splitting_mm_per_s": 0.33, "Vzz_1e21_V_per_m2": 3.08, "asymmetry": 0, "Vzz_axis": "along c"}}}, "ground_state": {"method": "r²SCAN", "program": "dft", "energy_above_hull_meV_per_atom": 74, "magnetic_order": "none"}, "notes_on_the_results": {"notes": ["The parameters are for atoms at rest. Velocities are for the γ ray of 77.3 keV. The splitting has the sign of eQVzz, for the ground level's tabulated quadrupole moment Q of +547 mb (Stone, IAEA, INDC(NDS)-0833, 2021). A site's number counts its element's sites in the structure's order.", "At Au1 the isomer shift comes out as +8.60 mm/s.", "At Au2 the isomer shift comes out as +8.80 mm/s.", "By Löwdin's projections in the DFT code, Au1's d orbitals hold 9.71 electrons, and dxy + dx²−y² − (dxz + dyz)/2 − dz² is −0.01, with z along the axis of Vzz; Au2's d orbitals hold 9.73 electrons, and dxy + dx²−y² − (dxz + dyz)/2 − dz² is 0.00, with z along the axis of Vzz. These counts move charge from anions to cations, so they compare only between sites with like neighbours, and to about 0.03 electron. A positive imbalance makes Vzz more positive, but uneven p orbitals, which aren't counted, often outweigh it.", "The isomer shift is against a source in Pt, from the density at the nucleus by a straight line that is fitted to the measured shifts of 12 sites. It misses those by nearly a fifth of their range, so the shift isn't given as a value."]}, "run_times": {"this_property": ["r²SCAN single point with electric field gradients (10 atoms, 10×10×10 k-mesh): 2.2 min on 16 vCPUs (Intel Xeon).", "r²SCAN single point with electric field gradients on a coarser k-mesh as a check (10 atoms, 448 k-points): 2.3 min on 4 vCPUs (Intel Xeon).", "r²SCAN single point (10 atoms, 6×6×6 k-mesh): 28 s on 16 vCPUs (AMD EPYC).", "Together these used 53 vCPU-minutes."]}}